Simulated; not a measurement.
{"formula": "NiIn(BO3)2", "space_group": "P-1", "property": "a calculation that gave no result", "of": {"calculation": "magnetocrystalline anisotropy", "settings": {"functional": "r2SCAN", "self-consistent": false}}, "method": {"name": "magnetocrystalline anisotropy, for the crystal as relaxed in r²SCAN+U (U = 2.4 eV on Ni)", "program": "dft"}, "notes": ["The remaining notes are on the crystal's structure and ground state.", "In our tests on oxides, the gap in r²SCAN with a U missed measured ones by 0.5 eV on average, and was about as often too wide as too narrow.", "r²SCAN+U can choose the wrong magnetic order, or give one to a crystal that really has none.", "With a U, an order of the d orbitals can distort a crystal far more than it really does."], "structure": {"cell": {"a": 4.61, "b": 4.672, "c": 5.579, "alpha": 90.05, "beta": 113.81, "gamma": 118.19}, "sites": [["Ni", "1a", 0, 0, 0], ["In", "1g", 0, 0.5, 0.5], ["B", "2i", 0.4955, 0.7519, 0.2261], ["O", "2i", 0.2046, 0.966, 0.7706], ["O", "2i", 0.2102, 0.7757, 0.2311], ["O", "2i", 0.4862, 0.4578, 0.2432]], "relaxed_in": "r²SCAN+U (U = 2.4 eV on Ni)", "starting_structure": "a calculated one from the Alexandria database"}, "ground_state": {"method": "r²SCAN+U", "program": "dft", "energy_above_hull_meV_per_atom": 58, "magnetic_order": "antiferromagnetic"}, "notes_on_the_results": {"notes": ["The anisotropy is not settled, since second variation couldn't be solved, and self-consistent runs alone aren't made for an order of so low a symmetry. The finest k-mesh has 90 points, with a smearing of 0.05 eV.", "The remaining notes are on the crystal's structure and ground state.", "The crystal's relaxation began in space group R-3 with 10 atoms in the primitive cell, and didn't keep that symmetry."]}, "run_times": {"this_calculation": ["r²SCAN single point with force-theorem magnetic anisotropy, stopped by an error (20 atoms, 90 k-points, spin-polarised): 36 s on 16 vCPUs (AMD EPYC).", "r²SCAN single point (20 atoms, 90 k-points, spin-polarised): 20 s on 16 vCPUs (AMD EPYC).", "pymatgen, Ewald sums of magnetic dipoles: 1 s on 4 vCPUs (Intel Xeon).", "Together these used 15 vCPU-minutes."]}}